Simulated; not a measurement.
{"formula": "Sc3NiSi3", "space_group": "C2/m", "property": "Raman spectrum", "method": {"name": "harmonic modes at Γ, from force constants by perturbation theory in r²SCAN", "program": "The DFT code, with our own scripts for the modes and their symmetries", "known_error": "In our tests on 8 metals, half of 23 measured Raman lines were met within 2.1%, but three were 13 to 15% off."}, "notes": ["Only a few kinds of bond are examined in naming a mode's motion, so it may also stretch others.", "The lines' areas aren't calculated.", "The k-points can move a metal's low modes far: in our tests a denser mesh raised one by half in one metal, and made a large imaginary one real in another."], "caution": "Some of these results are doubtful; see the notes after them.", "values": {"lines_allowed_by_symmetry": 21, "strongest_line_cm-1": null, "strongest_line_percent_of_area": null, "strongest_line_efficiency_1e-9_per_cm_per_sr": null, "total_efficiency_1e-9_per_cm_per_sr": null, "lines": [{"frequency_cm-1": 110, "symmetry": "Ag", "kinetic_energy_and_motion": "Ni 43%, Sc 41%, Si 16%"}, {"frequency_cm-1": 116, "symmetry": "Ag", "kinetic_energy_and_motion": "Ni 53%, Sc 24%, Si 22%"}, {"frequency_cm-1": 118, "symmetry": "Bg", "kinetic_energy_and_motion": "Ni 66%, Si 18%, Sc 16%"}, {"frequency_cm-1": 159, "symmetry": "Bg", "kinetic_energy_and_motion": "Sc 57%, Si 24%, Ni 18%"}, {"frequency_cm-1": 169, "symmetry": "Ag", "kinetic_energy_and_motion": "Sc 80%, Si 18%"}, {"frequency_cm-1": 180, "symmetry": "Ag", "kinetic_energy_and_motion": "Ni 61%, Sc 28%"}, {"frequency_cm-1": 205, "symmetry": "Bg", "kinetic_energy_and_motion": "Sc 76%, Si 24%"}, {"frequency_cm-1": 206, "symmetry": "Ag", "kinetic_energy_and_motion": "Sc 82%"}, {"frequency_cm-1": 219, "symmetry": "Ag", "kinetic_energy_and_motion": "Sc 85%"}, {"frequency_cm-1": 227, "symmetry": "Ag", "kinetic_energy_and_motion": "Sc 77%, Si 15%"}, {"frequency_cm-1": 233, "symmetry": "Ag", "kinetic_energy_and_motion": "Sc 80%, Si 20%"}, {"frequency_cm-1": 237, "symmetry": "Bg", "kinetic_energy_and_motion": "Sc 96%"}, {"frequency_cm-1": 296, "symmetry": "Ag", "kinetic_energy_and_motion": "Si 61%, Sc 39%"}, {"frequency_cm-1": 306, "symmetry": "Ag", "kinetic_energy_and_motion": "Si 76%, Sc 16%; stretches Ni–Si"}, {"frequency_cm-1": 308, "symmetry": "Bg", "kinetic_energy_and_motion": "Si 72%, Sc 28%"}, {"frequency_cm-1": 319, "symmetry": "Ag", "kinetic_energy_and_motion": "Si 75%, Sc 17%; stretches Ni–Si"}, {"frequency_cm-1": 325, "symmetry": "Bg", "kinetic_energy_and_motion": "Si 74%, Sc 26%"}, {"frequency_cm-1": 363, "symmetry": "Ag", "kinetic_energy_and_motion": "Si 88%; stretches Si–Si"}, {"frequency_cm-1": 372, "symmetry": "Ag", "kinetic_energy_and_motion": "Si 88%; stretches Si–Si"}, {"frequency_cm-1": 385, "symmetry": "Bg", "kinetic_energy_and_motion": "Si 84%, Ni 16%; stretches Ni–Si"}, {"frequency_cm-1": 391, "symmetry": "Ag", "kinetic_energy_and_motion": "Si 91%; stretches Si–Si"}], "optical_modes_by_where_symmetry_allows_them": {"Raman": "14Ag + 7Bg", "infrared": "6Au + 12Bu"}}, "structure": {"cell": {"a": 9.789, "b": 3.975, "c": 12.787, "beta": 110.3}, "sites": [["Sc", "4i", 0.0263, 0, 0.3795], ["Sc", "4i", 0.1002, 0, 0.9209], ["Sc", "4i", 0.2431, 0, 0.2266], ["Ni", "4i", 0.2555, 0, 0.5954], ["Si", "4i", 0.3664, 0, 0.4546], ["Si", "4i", 0.382, 0, 0.924], ["Si", "4i", 0.4596, 0, 0.7627]], "relaxed_in": "r²SCAN", "starting_structure": "a calculated one from the Materials Project"}, "ground_state": {"method": "r²SCAN", "program": "dft", "energy_above_hull_meV_per_atom": 0, "magnetic_order": "none"}, "notes_on_the_results": {"notes": ["In r²SCAN the crystal has no gap, so any laser would be in resonance.", "A separate calculation of its harmonic spectrum, by frozen waves, found no imaginary mode at its own wavevectors."]}, "run_times": {"this_property": ["r²SCAN DFPT Γ-point phonons with their ground state (14 atoms, 441 k-points): 92 min on 16 vCPUs (Intel Xeon)."]}}